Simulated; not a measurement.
{"formula": "Sr2CoSbO6", "space_group": "C2/m", "property": "a calculation that gave no result", "of": {"calculation": "a slab", "settings": {"faces": 3, "most_electrons": 3000, "hybrid_electrons": 1650, "states": true, "thickness": 12, "hybrid": true}, "face": "(0 0 1)", "cut": "1 of 2"}, "method": {"name": "a slab, for the crystal as relaxed in r²SCAN+U (U = 2.3 eV on Co)", "program": "dft"}, "notes": ["The remaining notes are on the crystal's structure and ground state.", "In our tests on oxides, the gap in r²SCAN with a U missed measured ones by 0.5 eV on average, and was about as often too wide as too narrow.", "r²SCAN+U can choose the wrong magnetic order, or give one to a crystal that really has none."], "caution": "Some of these results are doubtful; see the notes after them.", "structure": {"cell": {"a": 9.544, "b": 5.648, "c": 5.687, "beta": 126.13}, "sites": [["Sr", "4i", 0.2497, 0, 0.7481], ["Co", "2a", 0, 0, 0], ["Sb", "2d", 0, 0.5, 0.5], ["O", "4i", 0.2435, 0, 0.1934], ["O", "8j", 0.0271, 0.2548, 0.2837]], "relaxed_in": "r²SCAN+U (U = 2.3 eV on Co)", "starting_structure": "a calculated one from the Materials Project"}, "ground_state": {"method": "r²SCAN+U", "program": "dft", "energy_above_hull_meV_per_atom": 5, "magnetic_order": "antiferromagnetic", "kind_of_order_is_decided_in_this_method": false}, "notes_on_the_results": {"notes": ["Those differ slightly, which adds to the error of any difference between the runs, and can by itself fail a check.", "The slab of (0 0 1) gave no values. A run needed more time or memory than it was given."]}, "run_times": {"this_calculation": ["The learned potential PET-OMat, first guess at the structure, which DFT may not use (20 atoms): 9 s on 4 vCPUs (AMD EPYC).", "The learned potential PET-OMat, screening and relaxations of candidate slabs, 4 runs: from 2.1 min (at most 96 atoms, 1 face) to 11 min (at most 200 atoms, 3 faces) on 16 vCPUs (AMD EPYC), summing to 23 min.", "r²SCAN+U relaxation in a fixed cell, 8 runs (spin-polarised): from 54 s (20 atoms, 72 k-points, 5 steps) to 8.9 min (60 atoms, 6 k-points, cell with vacuum, 10 steps) on 16 vCPUs, summing to 28 min.", "r²SCAN+U single point (20 atoms, 54 k-points, spin-polarised): 76 s on 4 vCPUs (Intel Xeon).", "r²SCAN+U single point, 9 runs (spin-polarised): from 19 s (20 atoms, 72 k-points) to 3.8 min (100 atoms, 12 k-points, cell with vacuum) on 16 vCPUs (Intel Xeon), summing to 17 min.", "r²SCAN+U single point with band energies, 2 runs (spin-polarised, cell with vacuum): 11 min (100 atoms, 12 k-points, bands at 22 k-points) and 11 min (120 atoms, 6 k-points, bands at 17 k-points) on 16 vCPUs (Intel Xeon).", "r²SCAN+U single point with band energies (20 atoms, 36 k-points, bands at 1 k-point, spin-polarised): 41 s on 4 vCPUs (Intel Xeon).", "HSE06 single point with band energies (20 atoms, 36 k-points, bands at 7 k-points, spin-polarised): 1.8 min on 16 vCPUs (Intel Xeon).", "HSE06 single point (80 atoms, 4 k-points, spin-polarised, cell with vacuum): 2.8 h on 32 vCPUs (Intel Xeon).", "r²SCAN+U single point, with its SCF unconverged (100 atoms, 12 k-points, spin-polarised, cell with vacuum): 68 min on 16 vCPUs (Intel Xeon).", "r²SCAN+U single point (100 atoms, 12 k-points, spin-polarised, cell with vacuum): 2.9 h on 32 vCPUs (Intel Xeon).", "r²SCAN+U single point, out of memory (100 atoms, 60 k-points, spin-polarised, cell with vacuum): 15 s on 32 vCPUs (Intel Xeon).", "HSE06 single point, with its SCF unconverged (60 atoms, 6 k-points, spin-polarised, cell with vacuum): 29 min on 16 vCPUs (Intel Xeon).", "HSE06 single point, unfinished (60 atoms, 6 k-points, spin-polarised, cell with vacuum): 10 h on 16 vCPUs (Intel Xeon).", "Together these used 393 vCPU-hours."]}}